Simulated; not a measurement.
{"formula": "BaSr4Pd", "space_group": "C2/c", "property": "electric field gradients and quadrupole couplings", "method": {"name": "r²SCAN", "program": "our DFT code", "known_error": "In our tests on 74 crystals, 83 quadrupole couplings of various elements lay typically 10% from the measured ones, and within 25% four times in five, though small ones can be far off."}, "notes": ["The gradients are for atoms at rest. Vzz is the tensor's principal value of largest size. A coupling is the size of eQVzz/h, for the isotope's tabulated quadrupole moment Q (Stone, IAEA, INDC(NDS)-0833, 2021). A site's number counts its element's sites in the structure's order.", "The gradient at Pd is what is left of large parts that cancel. In our repeats of gradients over 0.3 × 10²¹ V/m² that passed our other checks, our DFT code's and VASP's sizes differed by over a quarter at 3 of 36 sites of Pd and 12 of 55 of Pt."], "caution": "Some of these results are doubtful; see the notes after them.", "values": {"sites": {"Ba": {"Vzz_1e21_V_per_m2": -1.1, "asymmetry": 0.0, "Vzz_axis": "along a", "isotope": "137Ba", "quadrupole_coupling_size_MHz": 6.29, "highest_NQR_line_MHz": 3.14}, "Sr1": {"Vzz_1e21_V_per_m2": -4.08, "asymmetry": 0.21, "isotope": "87Sr", "quadrupole_coupling_size_MHz": 30.1, "highest_NQR_line_MHz": 5.0}, "Sr2": {"Vzz_1e21_V_per_m2": -6.01, "asymmetry": 0.15, "isotope": "87Sr", "quadrupole_coupling_size_MHz": 44.3, "highest_NQR_line_MHz": 7.37}, "Pd": {"Vzz_1e21_V_per_m2": -1.52, "asymmetry": 0.61, "isotope": "105Pd", "quadrupole_coupling_size_MHz": 24.2, "highest_NQR_line_MHz": 6.83}}}, "structure": {"cell": {"a": 19.583, "b": 7.511, "c": 8.432, "beta": 106.61}, "sites": [["Ba", "4e", 0, 0.079, 0.25], ["Sr", "8f", 0.1041, 0.4149, 0.9543], ["Sr", "8f", 0.2034, 0.0752, 0.6591], ["Pd", "4c", 0.25, 0.25, 0]], "relaxed_in": "r²SCAN", "starting_structure": "a calculated one from the Alexandria database"}, "ground_state": {"method": "r²SCAN", "program": "our DFT code", "energy_above_hull_meV_per_atom": 11, "magnetic_order": "none", "kind_of_order_is_decided_in_this_method": false}, "notes_on_the_results": {"notes": ["At Sr1, Sr2 and Pd, a coarser mesh of k-points may change the gradient by up to a quarter, or by 0.04 × 10²¹ V/m² where it is small.", "The remaining notes are on the crystal's structure and ground state.", "No moments are counted, by the atomic spheres and the net moment, but the run that gives the ground state's energy is spin-polarised, which the real crystal may not be. Its spin density's absolute value adds up to 0.36 μB per atom. Other results here may be for a state without spin. A rougher run with a net moment of 2 μB held in the primitive cell lay 6.9 meV per atom lower, so a state with moments probably lies lower."]}, "run_times": {"this_property": ["Our DFT code, r²SCAN single point with electric field gradients, 2 runs (12 atoms): 23 s (200 k-points) and 37 s (360 k-points) on 16 vCPUs (AMD EPYC)."]}}